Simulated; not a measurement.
{"material": "amorphous Ge₂₀As₈Te₇₂", "family": "selector and phase-change alloys", "design": {"base": "Te", "second": "Ge", "second_percent": 20, "third": "As", "third_percent": 8, "fourth": null, "fourth_percent": 0}, "nominal_atomic_percent": {"As": 8.0, "Ge": 20.0, "Te": 72.0}, "method": "One cell of this glass, which learned potentials quenched from the melt and DFT then relaxed. One cell's values scatter about the glass's. The melts were cooled under a load, which was chosen to bring six trial glasses near their measured densities. So fast a quench leaves more disorder than a real glass has, and the composition may really crystallise or unmix. VASP then calculated the cells in r²SCAN+rVV10 at one k-point, without spin. A cell counts as relaxed if no force is over 0.15 eV/Å. A learned potential proposes how the ions follow a strain or a field, and directions in which it slides are pinned. That can leave one cell's modulus a fifth too high. The moduli are Voigt's averages, an upper bound. Neighbours are counted within 0.4 Å of the sum of their covalent radii but not across four-membered rings, and their means are over the atoms. The mean bond length averages each kind of bond's median. The formation energy is from the elements' crystals and molecules, whose runs had their own cutoff and k-meshes, with no correction. The electrons' responses are plain r²SCAN's. The spectrum is of independent electrons on a finer mesh, with the empty bands raised by HSE06's shift. Tauc's line is fitted where α is 100,000 to 400,000 per cm. The index is at 1550 nm, from that spectrum alone. The index leaves out the defects' absorption, below the Tauc gap or under 0.25 eV in r²SCAN. A nearly gapless cell's index can be a fifth from the others'.", "check_against_measurements": {"summary": "Against measurements on chalcogenide films and glasses, this method's mean error, and its root-mean-square error in a change, were: density 3% low and 4% (32 cases, and 1 with no value); Young's modulus 14% low and 20% (32 cases); index 7% high and 11% (18 cases); dielectric constant κ 4% high and 24% (8 cases, and 2 with no value); Tauc gap 22% low and 29% (27 cases). Over amorphous materials of all sorts, they were 1% high and 2% for 50 bond lengths, and 1% high and 13% for 53 coordination numbers. Between like materials the Tauc gap did no better than predicting no change. There were too few cases to judge dielectric constant κ. No formation energy or thermal conductivity was compared.", "properties": {"density": {"bar": "met", "least_change_taken_as_resolved": "10%"}, "Young's modulus": {"bar": "missed, with an error in a change of 20%, against a bar of 13% and 44% for predicting no change", "least_change_taken_as_resolved": "22%"}, "refractive index": {"bar": "missed, with an error in a change of 11%, against a bar of 3.5% and 22% for predicting no change", "least_change_taken_as_resolved": "13%"}, "mean bond length": {"bar": "missed, with an error in a change of 2.7% among films, against a bar of 2% and 22% for predicting no change", "least_change_taken_as_resolved": "4%"}, "mean coordination number": {"bar": "missed, with an error in a change of 13% (15% among films), against a bar of 10% and 69% for predicting no change", "least_change_taken_as_resolved": "17%"}}, "failed": {"Tauc gap, between like materials": "an error in a change of 29%, against a bar of 9% and 24% for predicting no change"}}, "atoms_in_the_cell": {"As": 8, "Ge": 20, "Te": 72}, "density_g_per_cm3": 5.452, "youngs_modulus_gpa": 21.542, "mean_coordination": 2.6, "mean_bond_length_angstrom": 2.684, "formation_energy_ev_per_atom": 0.068, "refractive_index": 4.389, "tauc_gap_ev": 0.646, "bulk_modulus_gpa": 17.311, "shear_modulus_gpa": 8.333, "hse06_gap_between_levels_at_gamma_ev": 0.742, "failures": ["It gave no response to a field. The electrons didn't reach self-consistency."], "structure_from_the_learned_potential": {"cubic_cell_side_angstrom": 14.942, "positions_angstrom": {"As": [[2.311, 6.308, 12.155], [8.921, 14.254, 6.7], [13.078, 6.84, 3.702], [11.104, 6.433, 5.118], [4.402, 5.023, 2.721], [4.372, 5.345, 5.192], [13.264, 6.325, 10.66], [12.308, 6.772, 8.452]], "Ge": [[14.01, 13.085, 10.839], [10.608, 10.348, 14.4], [3.265, 11.068, 3.534], [8.568, 13.225, 0.956], [11.716, 8.053, 2.046], [5.734, 14.538, 9.171], [4.401, 4.337, 14.517], [8.025, 2.199, 13.036], [3.066, 6.586, 9.792], [8.369, 9.339, 10.192], [1.41, 10.019, 10.878], [6.265, 4.584, 11.36], [2.745, 9.636, 14.261], [2.707, 14.371, 6.781], [8.543, 3.001, 5.424], [9.841, 6.927, 12.928], [1.983, 5.267, 2.225], [4.962, 9.741, 11.095], [7.148, 2.269, 1.994], [3.135, 8.589, 3.101]], "Te": [[6.597, 9.757, 8.285], [6.611, 12.854, 4.269], [2.963, 7.546, 5.494], [13.1, 4.826, 1.846], [2.849, 1.936, 7.572], [5.072, 14.792, 11.684], [7.447, 10.537, 12.31], [2.852, 9.053, 8.955], [8.94, 6.797, 10.261], [12.948, 1.619, 4.452], [0.704, 0.046, 9.993], [3.894, 3.635, 11.915], [1.458, 10.824, 5.715], [5.729, 6.476, 9.629], [3.609, 14.15, 4.397], [6.406, 1.82, 4.461], [10.363, 12.923, 14.027], [13.979, 1.45, 7.012], [10.626, 1.593, 13.304], [5.213, 7.392, 2.006], [0.116, 13.822, 6.911], [14.33, 12.441, 13.352], [14.517, 7.582, 7.275], [5.578, 1.98, 8.051], [14.63, 13.456, 2.84], [7.414, 5.168, 13.643], [1.443, 0.939, 12.548], [10.528, 10.272, 9.063], [4.445, 7.84, 13.046], [10.26, 3.663, 3.533], [0.486, 8.325, 12.573], [12.049, 4.678, 6.884], [5.565, 10.444, 5.024], [11.336, 13.123, 6.571], [11.63, 9.222, 12.332], [14.067, 0.215, 13.827], [12.144, 8.874, 5.788], [8.264, 4.669, 1.846], [7.915, 4.973, 7.0], [0.639, 4.324, 4.244], [9.044, 11.847, 3.13], [12.404, 6.724, 14.867], [1.7, 3.825, 0.074], [3.263, 14.506, 0.868], [7.659, 14.452, 12.517], [6.682, 6.577, 5.183], [11.479, 13.631, 10.354], [7.976, 2.871, 10.423], [9.774, 1.718, 7.302], [2.267, 1.933, 4.198], [8.973, 9.863, 6.747], [12.236, 10.519, 1.507], [11.608, 1.416, 10.688], [8.162, 13.52, 9.129], [9.232, 0.79, 1.363], [14.073, 10.954, 4.289], [11.458, 4.672, 11.695], [3.102, 11.567, 12.179], [6.157, 12.888, 14.776], [1.604, 12.043, 1.423], [0.152, 4.396, 10.719], [4.049, 12.771, 8.29], [1.196, 7.674, 1.597], [11.158, 14.264, 4.091], [13.712, 3.938, 13.266], [9.178, 7.901, 2.548], [8.371, 9.022, 14.905], [5.312, 1.806, 0.162], [4.886, 10.656, 1.057], [14.42, 10.959, 9.445], [1.032, 1.056, 1.833], [1.404, 5.385, 8.129]]}}, "structure_relaxed_by_dft": {"cubic_cell_side_angstrom": 15.071, "positions_angstrom": {"As": [[2.384, 6.466, 12.266], [8.897, 14.241, 6.701], [13.032, 6.626, 3.697], [10.995, 6.045, 4.999], [4.365, 5.042, 2.804], [4.483, 5.413, 5.258], [13.547, 6.501, 10.402], [12.453, 6.779, 8.196]], "Ge": [[14.192, 13.351, 11.162], [10.83, 10.41, 14.635], [3.025, 10.898, 3.72], [8.501, 13.247, 1.047], [11.825, 8.001, 2.024], [5.88, 14.528, 9.194], [4.167, 4.38, 14.551], [8.474, 2.491, 12.692], [3.108, 6.712, 9.871], [8.529, 9.475, 10.198], [1.502, 10.158, 11.069], [6.155, 4.518, 11.345], [3.001, 9.7, 14.439], [2.611, 14.544, 7.096], [8.523, 3.081, 5.536], [10.227, 7.115, 13.018], [1.91, 5.282, 2.371], [5.167, 9.832, 11.198], [7.171, 2.27, 1.99], [3.061, 8.506, 3.124]], "Te": [[6.645, 9.703, 8.359], [6.321, 13.271, 4.396], [3.01, 7.558, 5.57], [12.943, 4.681, 1.678], [2.944, 1.931, 8.004], [5.201, 14.826, 11.685], [7.621, 10.776, 12.284], [2.857, 9.192, 9.079], [9.072, 6.946, 10.44], [13.194, 1.14, 4.237], [0.706, 0.251, 10.371], [3.809, 3.513, 11.975], [1.37, 10.869, 5.812], [5.786, 6.605, 9.787], [3.542, 14.347, 4.702], [6.403, 1.918, 4.477], [10.409, 12.977, 14.356], [13.991, 1.457, 6.863], [10.947, 1.929, 13.329], [5.189, 7.397, 2.027], [0.011, 14.045, 7.367], [14.395, 12.709, 13.689], [14.676, 7.642, 7.112], [5.663, 1.712, 7.825], [15.048, 13.761, 3.045], [7.538, 4.79, 13.67], [1.544, 0.989, 12.946], [10.544, 10.443, 8.792], [4.6, 7.864, 13.109], [10.272, 3.754, 3.61], [0.554, 8.355, 12.661], [12.083, 4.527, 6.888], [5.314, 10.766, 5.008], [11.253, 13.051, 6.487], [11.815, 9.371, 12.453], [14.233, 0.373, 14.161], [12.413, 8.972, 5.644], [8.343, 4.591, 1.598], [7.934, 5.086, 7.092], [0.579, 4.372, 4.39], [8.803, 11.981, 3.299], [12.742, 6.788, 14.956], [1.591, 3.808, 0.196], [3.568, 14.737, 1.065], [7.657, 15.054, 12.834], [6.831, 6.589, 5.08], [11.696, 13.86, 10.519], [8.066, 3.073, 10.213], [9.772, 1.608, 7.279], [2.336, 2.142, 4.44], [8.946, 9.577, 6.67], [12.433, 10.499, 1.638], [11.672, 1.522, 10.694], [8.235, 13.428, 9.131], [9.178, 0.736, 1.26], [13.987, 11.161, 4.607], [11.719, 5.003, 11.564], [3.284, 11.606, 12.424], [6.117, 12.94, 14.888], [1.907, 12.181, 1.682], [0.231, 4.504, 10.601], [3.954, 12.873, 8.563], [1.057, 7.66, 1.707], [10.996, 14.178, 3.989], [13.889, 4.183, 13.177], [9.256, 7.918, 2.398], [8.514, 9.139, 14.962], [5.247, 1.925, 0.221], [5.125, 10.594, 0.973], [14.618, 11.227, 9.726], [1.185, 1.157, 2.053], [1.55, 5.519, 8.095]]}}, "run_times": ["melt and quench on a learned NEP in LAMMPS, and an anneal on PET-MAD-S 1.6, 6 runs (100 atoms): 1,148 to 1,302 s each on 4 vCPUs (AMD EPYC).", "r²SCAN+rVV10 relaxation in VASP, 6 runs (100 atoms): 1,125 to 2,922 s each on 16 vCPUs (AMD EPYC).", "r²SCAN response to a field in VASP, 2 runs (100 atoms): 3,012 to 3,519 s each on 16 vCPUs (AMD EPYC).", "r²SCAN+rVV10 force constants in VASP, 2 runs (100 atoms): 715 to 961 s each on 16 vCPUs (AMD EPYC, Intel Xeon).", "r²SCAN+rVV10 elastic constants in VASP, 6 runs (100 atoms): 758 to 1,836 s each on 16 vCPUs (AMD EPYC, Intel Xeon).", "HSE06 levels in VASP, 4 runs (100 atoms): 211 to 275 s each on 16 vCPUs (AMD EPYC, Intel Xeon).", "r²SCAN optical spectrum in VASP, 4 runs (100 atoms): 496 to 725 s each on 16 vCPUs (AMD EPYC, Intel Xeon).", "r²SCAN response to a field in VASP, with no result, 2 runs: 91 to 10,050 s each on 16 vCPUs (AMD EPYC, Intel Xeon)."]}